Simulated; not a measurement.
{"formula": "CaAgGe2O6", "space_group": "C2/c", "property": "altermagnetism and spin splitting", "method": {"name": "r²SCAN", "program": "dft", "known_error": "Its classing of a given order agreed with a second analysis for all 137 antiferromagnets in our tests, so it is as sure as the calculated order and structure."}, "notes": ["These values belong to the calculated collinear order, which may well not be the real one, and another order would have others.", "The remaining notes are on the crystal's structure and ground state.", "r²SCAN can choose the wrong magnetic order, or give one to a crystal that really has none."], "caution": "The crystal's structure or ground state is in some doubt; see the notes after the results.", "values": {"is_altermagnet": false, "largest_spin_moment_within_a_sphere_μB": 0.42}, "structure": {"cell": {"a": 10.498, "b": 9.696, "c": 5.679, "beta": 108.54}, "sites": [["Ag", "4e", 0, 0.2271, 0.25], ["Ca", "4e", 0, 0.6016, 0.25], ["Ge", "8f", 0.2013, 0.0835, 0.7215], ["O", "8f", 0.1249, 0.4154, 0.1628], ["O", "8f", 0.1257, 0.2413, 0.6181], ["O", "8f", 0.1372, 0.0279, 0.9611]], "relaxed_in": "r²SCAN", "starting_structure": "a calculated one from the Alexandria database"}, "ground_state": {"method": "r²SCAN", "program": "dft", "energy_above_hull_meV_per_atom": 67, "magnetic_order": "antiferromagnetic", "kind_of_order_is_decided_in_this_method": false}, "notes_on_the_results": {"notes": ["In the calculated order, spins are parallel out to 5.13 Å, and opposed in half of the Ag–Ag pairs at 5.24 Å and in all at 5.68 Å. The real crystal's pattern can be another.", "It isn't an altermagnet, since a translation takes one spin's atoms to the other's, which makes the two spins' bands the same at every k-point. None of the orders that were searched is one.", "The remaining notes are on the crystal's structure and ground state.", "The magnetic order is undecided, since the lowest states are too close to rank with confidence.", "The gap depends on the order: in r²SCAN and on the same k-points, another state, with a net moment of 1.0 μB per formula unit, has a gap that is 0.15 eV narrower.", "Without a U, the gap in r²SCAN of a compound with moments on an open d shell can be several times too narrow."]}}